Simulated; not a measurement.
{"formula": "PbMnIrO6", "space_group": "P-31c", "property": "electric field gradients and quadrupole couplings", "method": {"name": "r²SCAN+U (U = 1.7 eV on Mn)", "program": "dft", "known_error": "These runs use the DFT code's usual PAW data, as the ground state did."}, "notes": ["The gradients are for atoms at rest. Vzz is the tensor's principal value of largest size. A coupling is the size of eQVzz/h, for the isotope's tabulated quadrupole moment Q (Stone, IAEA, INDC(NDS)-0833, 2021).", "Spin–orbit coupling is left out, which can move the gradients at and beside Pb and Ir. In our tests it moved some heavy elements' by next to nothing, and Bi's in Bi₂Se₃ by over half.", "We haven't compared a gradient at Pb with measurement, so the known error doesn't cover it.", "The gradients are those of the magnetic state, whose order, uneven filling of the orbitals or slight distortion can give a site a gradient or an asymmetry that the structure's symmetry forbids. Where it makes a site's atoms differ, the largest is given. An NQR line leaves out the hyperfine field of that order, which would split it.", "The gradient at Ir depends on how its open d shell is filled, which spin–orbit coupling, left out here, can change. In our tests on four salts of Fe with nearly degenerate d orbitals, the splittings were mostly 1.6 to 3 times too large.", "The remaining notes are on the crystal's structure and ground state.", "With spin–orbit coupling a gap in r²SCAN+U is usually too narrow, so it needn't be nearer the real one than the gap without.", "The magnetic orders were compared without spin–orbit coupling, which is strong on Ir, and can change which is lowest.", "r²SCAN+U can choose the wrong magnetic order, or give one to a crystal that really has none."], "caution": "The crystal's structure or ground state is in some doubt; see the notes after the results.", "structure": {"cell": {"a": 5.102, "c": 10.427}, "sites": [["Pb", "2b", 0, 0, 0], ["Mn", "2c", "1/3", "2/3", 0.25], ["Ir", "2d", "2/3", "1/3", 0.25], ["O", "12i", 0.0047, 0.3801, 0.1492]], "relaxed_in": "r²SCAN+U (U = 1.7 eV on Mn)", "starting_structure": "a calculated one from the Alexandria database"}, "values": {"sites": {"Pb": {"Vzz_1e21_V_per_m2": -12.0, "asymmetry": 0.0}, "Mn": {"Vzz_1e21_V_per_m2": 1.03, "asymmetry": 0.0, "isotope": "55Mn", "quadrupole_coupling_size_MHz": 8.25, "highest_NQR_line_MHz": 2.48}, "Ir": {"Vzz_1e21_V_per_m2": 11.5, "asymmetry": 0.0, "Vzz_axis": "along c", "isotope": "191Ir", "quadrupole_coupling_size_MHz": 226, "highest_NQR_line_MHz": 113}, "O": {"Vzz_1e21_V_per_m2": -6.51, "asymmetry": 0.56, "isotope": "17O", "quadrupole_coupling_size_MHz": 4.03, "highest_NQR_line_MHz": 1.15}}}, "ground_state": {"method": "r²SCAN+U", "program": "dft", "energy_above_hull_meV_per_atom": 31, "magnetic_order": "antiferromagnetic"}, "notes_on_the_results": {"notes": ["By Löwdin's projections in the DFT code, Ir's d orbitals hold 6.61 electrons, and dxy + dx²−y² − (dxz + dyz)/2 − dz² is +0.05, with z along the axis of Vzz. These counts move charge from anions to cations, so they compare only between sites with like neighbours, and to about 0.03 electron. A positive imbalance makes Vzz more positive, but uneven p orbitals, which aren't counted, often outweigh it.", "The gradient at Ir is less sure than the known error says.", "The remaining notes are on the crystal's structure and ground state.", "The electrons with a U may settle in several states, and this is the lowest that a search found in this cell.", "The crystal has moments on Ir, which has no U, and in our tests on such compounds so narrow a gap in r²SCAN+U was typically a seventh of HSE06's."]}, "run_times": {"this_property": ["r²SCAN+U single point with electric field gradients (18 atoms, 256 k-points, spin-polarised): 2.8 min on 4 vCPUs (Intel Xeon).", "r²SCAN+U single point (18 atoms, 256 k-points, spin-polarised): 54 s on 16 vCPUs (Intel Xeon).", "Together these used 25 vCPU-minutes."]}}